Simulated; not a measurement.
{"formula": "Ti2RhAu6", "space_group": "C2/m", "property": "Mössbauer parameters", "of": {"nucleus": "197Au"}, "method": {"name": "r²SCAN", "program": "dft", "known_error": "Those of linear gold(I) were 11 to 38% too small, and those of square-planar gold(III) up to 1.9 mm/s off, most of all where the measured one is near zero. These runs use the DFT code's usual PAW data, as the ground state did."}, "notes": ["The hyperfine field rests on the calculated magnetic order, leaves out its orbital and dipolar parts, which can be as large, and isn't given as a value. It has hardly been tested at this nucleus, and may be several times off.", "Spin–orbit coupling is left out, which can move the gradients at and beside Au. In our tests it moved some heavy elements' by next to nothing, and Bi's in Bi₂Se₃ by over half.", "The gradients are those of the magnetic state, whose order, uneven filling of the orbitals or slight distortion can give a site a gradient or an asymmetry that the structure's symmetry forbids.", "Where the asymmetry is near 1, the signs and Vzz's axis say little."], "caution": "The crystal's structure or ground state is in some doubt; see the notes after the results.", "structure": {"cell": {"a": 12.732, "b": 3.793, "c": 6.602, "beta": 110.77}, "sites": [["Ti", "4i", 0.4451, 0, 0.6949], ["Rh", "2a", 0, 0, 0], ["Au", "4i", 0.1026, 0, 0.659], ["Au", "4i", 0.2189, 0, 0.3361], ["Au", "4i", 0.3392, 0, 0.0028]], "relaxed_in": "r²SCAN", "starting_structure": "a calculated one from the Alexandria database"}, "values": {"sites": {"Au1": {"isomer_shift_mm_per_s": null, "quadrupole_splitting_mm_per_s": 1.07, "Vzz_1e21_V_per_m2": 8.77, "asymmetry": 0.98, "contact_hyperfine_field_T": null}, "Au2": {"isomer_shift_mm_per_s": null, "quadrupole_splitting_mm_per_s": -0.97, "Vzz_1e21_V_per_m2": -8.82, "asymmetry": 0.47, "Vzz_axis": "at 47° to its shortest bond (to Au)", "contact_hyperfine_field_T": null}, "Au3": {"isomer_shift_mm_per_s": null, "quadrupole_splitting_mm_per_s": 0.68, "Vzz_1e21_V_per_m2": 5.53, "asymmetry": 1.0, "contact_hyperfine_field_T": null}}}, "ground_state": {"method": "r²SCAN", "program": "dft", "energy_above_hull_meV_per_atom": 53, "magnetic_order": "ferromagnetic", "kind_of_order_is_decided_in_this_method": false}, "notes_on_the_results": {"notes": ["The parameters are for atoms at rest. Velocities are for the γ ray of 77.3 keV. The splitting has the sign of eQVzz, for the ground level's tabulated quadrupole moment Q of +547 mb (Stone, IAEA, INDC(NDS)-0833, 2021). A site's number counts its element's sites in the structure's order.", "At Au1 the isomer shift comes out as +2.15 mm/s.", "At Au1 the asymmetry is so near 1 that the quadrupole splitting and Vzz have no sign.", "At Au1 the calculation gives a contact hyperfine field of −4.7 T, counted as positive along the crystal's net spin moment.", "At Au2 the isomer shift comes out as +1.88 mm/s.", "At Au2 the calculation gives a contact hyperfine field of −0.7 T, counted as positive along the crystal's net spin moment.", "At Au3 the isomer shift comes out as +1.53 mm/s.", "At Au3 the asymmetry is so near 1 that the quadrupole splitting and Vzz have no sign.", "At Au3 the calculation gives a contact hyperfine field of −4.1 T, counted as positive along the crystal's net spin moment.", "By Löwdin's projections in the DFT code, Au1's d orbitals hold 9.65 electrons, and dxy + dx²−y² − (dxz + dyz)/2 − dz² is +0.02, with z along the axis of Vzz; Au2's d orbitals hold 9.66 electrons, and dxy + dx²−y² − (dxz + dyz)/2 − dz² is +0.01, with z along the axis of Vzz; Au3's d orbitals hold 9.67 electrons, and dxy + dx²−y² − (dxz + dyz)/2 − dz² is +0.03, with z along the axis of Vzz. These counts move charge from anions to cations, so they compare only between sites with like neighbours, and to about 0.03 electron. A positive imbalance makes Vzz more positive, but uneven p orbitals, which aren't counted, often outweigh it.", "The isomer shift is against a source in Pt, from the density at the nucleus by a straight line that is fitted to the measured shifts of 12 sites. It misses those by nearly a fifth of their range, so the shift isn't given as a value.", "The remaining notes are on the crystal's structure and ground state.", "DFT often gives a metal weak moments that the real one lacks, so this one's may not be real."]}, "run_times": {"this_property": ["r²SCAN single point with electric field gradients (9 atoms, 3,000 k-points, spin-polarised): 5.9 min on 16 vCPUs (Intel Xeon).", "r²SCAN single point with electric field gradients on a coarser k-mesh as a check (9 atoms, 1,440 k-points, spin-polarised): 3.0 min on 16 vCPUs (Intel Xeon).", "r²SCAN single point (9 atoms, 648 k-points, spin-polarised): 74 s on 16 vCPUs (AMD EPYC).", "Together these used 2.7 vCPU-hours."]}}